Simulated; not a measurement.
{"formula": "HfTiO4", "space_group": "P1", "property": "spin–orbit splittings at the band edges", "method": {"name": "r²SCAN with spin–orbit coupling", "program": "dft", "known_error": "In our tests on 11 semiconductors with no atom heavier than tellurium, r²SCAN's split-off energies were typically 5% under the measured ones (in Carrier and Wei, arXiv:cond-mat/0403409), while its gaps are usually too narrow, and its spin splittings have had only one test against measurement (Sakano et al., arXiv:1205.3005)."}, "notes": ["The bands, and so the gap, were made self-consistent with spin–orbit coupling, with no atom moved.", "Coordinates of k are in the reciprocal axes of the conventional cell.", "The remaining notes are on the crystal's structure and ground state.", "In a wide-gap oxide of Ti, V, Nb, Ta, Mo or W, the gap in r²SCAN is typically 0 to 15% below the measured edge of absorption, by our tests."], "structure": {"cell": {"a": 4.753, "b": 5.609, "c": 10.083, "alpha": 90.34, "beta": 91.18, "gamma": 90.11}, "sites": [["Hf", "1a", 0, 0, 0], ["Hf", "1a", 0.004, 0.0089, 0.4955], ["Hf", "1a", 0.0099, 0.3785, 0.7545], ["Hf", "1a", 0.5113, 0.5134, 0.4921], ["Ti", "1a", 0.0044, 0.3795, 0.2435], ["Ti", "1a", 0.5012, 0.8626, 0.7501], ["Ti", "1a", 0.5002, 0.8772, 0.2459], ["Ti", "1a", 0.5044, 0.515, 1.0023], ["O", "1a", 0.2124, 0.3056, 0.4047], ["O", "1a", 0.2282, 0.075, 0.1707], ["O", "1a", 0.2414, 0.2994, 0.9241], ["O", "1a", 0.2514, 0.0775, 0.6676], ["O", "1a", 0.2629, 0.5744, 0.1598], ["O", "1a", 0.2825, 0.5877, 0.659], ["O", "1a", 0.2755, 0.7895, 0.9046], ["O", "1a", 0.297, 0.8061, 0.4044], ["O", "1a", 0.7012, 0.8023, 0.0878], ["O", "1a", 0.7207, 0.5807, 0.8464], ["O", "1a", 0.7338, 0.7962, 0.5942], ["O", "1a", 0.7528, 0.5846, 0.327], ["O", "1a", 0.7567, 0.082, 0.3271], ["O", "1a", 0.77, 0.0725, 0.8292], ["O", "1a", 0.7727, 0.3116, 0.0832], ["O", "1a", 0.7896, 0.2965, 0.5833]], "relaxed_in": "r²SCAN", "starting_structure": "a calculated one from the Materials Project"}, "values": {"r²SCAN_gap_without_the_coupling_eV": 3.4, "r²SCAN_gap_with_the_coupling_eV": 3.39, "valence_top_at": "Γ", "conduction_bottom_at": "near k = (0.02, −0.08, 0.25)", "valence_spin_splitting_meV": 0, "valence_spin_splitting_coefficient_α_eV_Å": "under 0.05", "conduction_spin_splitting_meV": 6}, "measured": ["Measured on HfTiO4 (orthorhombic, Pbcn): optical gap 3.42 eV (film, as deposited, indirect allowed transition, XPS Hf:Ti 0.48:0.52, optical absorption).", "Measured on HfTiO4 (orthorhombic, Pbcn): optical gap 3.42 eV (film, annealed, indirect allowed transition, XPS Hf:Ti 0.38:0.62, optical absorption)."], "ground_state": {"method": "r²SCAN", "program": "dft", "energy_above_hull_meV_per_atom": 29, "magnetic_order": "none"}, "notes_on_the_results": {"notes": ["Without the coupling, neither edge is a threefold level that lies clear of the other bands, so no split-off energy is given.", "Spins at the valence edge: the band's two branches lie within 1 meV of each other. Near Γ they have no splitting that is linear in k, or one with a coefficient under 0.05 eV Å.", "Spins at the conduction edge: the band's two branches lie 5.9 meV apart. The edge lies 0.184 Å⁻¹ from the zone-boundary point k = (0, 0, 0.5), where time reversal makes them meet, and 6.9 meV lower than the band there. That is more than the splitting, so the edge has been moved by something else, and no linear coefficient describes it."]}, "run_times": {"this_property": ["r²SCAN+SOC single point with band energies (24 atoms, 32 k-points, with a search for the band edges over many further k-points): 1.8 min on 16 vCPUs (AMD EPYC)."]}}